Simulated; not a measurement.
{"formula": "Sc4Ni2InGe4", "space_group": "C2/m", "property": "optical response and colour of a metal", "method": {"name": "r²SCAN", "program": "dft", "known_error": "In our tests on 21 metals, its reflectance near 633 nm missed the measured one by 4 percentage points in the median, but by 19 to 28 in copper, TiN and AuAl₂, and in an earlier test by 38 in VN."}, "notes": ["The spectrum is that of independent particles, without local fields or spin–orbit coupling. The free electrons' damping isn't calculated, but taken as 0.1 eV. The transitions between bands are smeared by 0.1 eV, and their lifetimes, which would smooth peaks and dips, are left out.", "A reflectance is a flat surface's at normal incidence, and the colour is that of its mirror reflection in daylight. They and ε are means over polarisations. The film is free-standing and has that mean ε, and the sunlight is AM1.5G. The sphere is far smaller than the wavelength, and a value for a range is a mean over photon energy.", "The lowest plasmon is taken as the first energy at which ε₁ rises through zero with an ε₂ under 2, or under 5 if that zero is sharp. The strongest peak of energy loss can lie far higher. Over 8 eV ε₁ often grazes zero, so the plasmon can be many eV wide, and another zero could have counted. Its energy hasn't been tested against measurement."], "structure": {"cell": {"a": 14.792, "b": 3.988, "c": 6.778, "beta": 107.97}, "sites": [["Sc", "4i", 0.3434, 0, 0.0674], ["Sc", "4i", 0.4111, 0, 0.6139], ["Ni", "4i", 0.2221, 0, 0.6172], ["In", "2a", 0, 0, 0], ["Ge", "4i", 0.0691, 0, 0.6594], ["Ge", "4i", 0.1972, 0, 0.2454]], "relaxed_in": "r²SCAN", "starting_structure": "a calculated one, made by putting other elements into a structure from the Materials Project or the Crystallography Open Database and relaxing it with the learned potential PET-OMat"}, "values": {"unscreened_plasma_energy_of_free_electrons_eV": 2.03, "least_unscreened_plasma_energy_over_polarisations_eV": 1.35, "polarisation_of_plasmon_and_onset": "in the direction in which the crystal conducts best", "lowest_plasmon_eV": 15.91, "interband_onset_eV": null, "reflectance_percent": {"450 nm": 46, "550 nm": 48, "633 nm": 50, "650 nm": 51}, "permittivity_at_633_nm": {"ε1": 4.1, "ε2": 20}, "interband_ε2": {"0.5 eV": 45, "0.75 eV": 29, "1 eV": 28, "1.25 eV": 27, "1.5 eV": 23, "2 eV": 20, "3 eV": 16, "5 eV": 9.3}, "colour_CIELAB": {"L*": 75, "a*": 1, "b*": 2, "C*": 3}, "sunlight_absorbed_by_an_opaque_piece_percent": 48, "daylight_through_a_10_nm_film_percent": 25, "width_of_hyperbolic_range_eV": 0.0, "absorption_of_a_small_sphere_in_water_um2_per_um3": {"400 to 700 nm": 13, "700 to 1350 nm": 4.8}, "mean_interband_ε2_from_800_to_2500_nm": 29}, "ground_state": {"method": "r²SCAN", "program": "dft", "energy_above_hull_meV_per_atom": 0, "magnetic_order": "none"}, "notes_on_the_results": {"notes": ["The free electrons' plasma energy is 2.03 eV (2.6 along b, 1.9 at 40° from a and 1.4 at 22° from c). The plasmon is given for light polarised in the direction in which the crystal conducts best. That polarisation's ε₁ first rises through zero at 0.61 eV, but with an ε₂ of 36 that is too damped to count as a plasmon. The lowest zero that is sharp, or has little loss, is the plasmon at 15.91 eV.", "For light polarised in the direction in which the crystal conducts best, the ε₂ of the transitions between bands is already over 1 at 0.3 eV, the lowest energy that is looked at, so no onset is given. A clear window, in which it stays under 1 just above the plasmon, is looked for only where the plasmon lies under 5 eV.", "At 633 nm, by axis, ε is 0.14 + 24i at 9° from a, 5.0 + 20i nearly perpendicular to the ab plane and 7.2 + 16i along b. Depending on the polarisation, the reflectance runs from 45 to 57%, a contrast of 11 points by the unrounded values.", "The absorption of a small sphere of it in water has no strong, clear peak between 0.5 and 5 eV, but rises to 55 μm² per μm³ by 5 eV. The sphere's plasmon needs ε₁ near −3.5 and a small ε₂.", "From 3.03 eV to 4.35 eV, ε₁ is negative for one polarisation and positive for another, and that is the widest of several such stretches. But to count as hyperbolic it has to be larger in size than ε₂ in both, and no such range is 0.05 eV wide. Within that stretch it comes nearest at 3.68 eV, where ε is −1.7 + 14i at 10° from c and 1.7 + 11i nearly perpendicular to the bc plane."]}, "run_times": {"this_property": ["r²SCAN single point with independent-particle optics (11 atoms, 405 k-points, 162 bands, k·p interpolation between the k-points): 63 s on 16 vCPUs (AMD EPYC)."]}}